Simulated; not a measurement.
{"formula": "MgHg3S4", "space_group": "P-43m", "property": "point defect", "of": {"defect": "Ce on Hg's site"}, "method": {"name": "HSE06 supercell at one k-point, with the atoms held where r²SCAN+rVV10 left them after a search in PBEsol, and corrected for its size", "program": "VASP 6.6.1, with our DFT code for the band gap and the permittivities, and pydefect 0.10.1 for the correction", "known_error": "Levels of a 4f shell weren't checked against measurement, but in r²SCAN Eu's lay 1.1 and 2.9 eV nearer the valence band, in two crystals, than an empirical model of spectra puts them."}, "notes": ["Charges from +2 to 0 were calculated, in a supercell of 48 atoms whose images lie 10.1 Å apart. There, at one mean-value k-point, away from Γ, VASP relaxed eleven defect structures with PBEsol, and then, with r²SCAN+rVV10, the best at each charge that the defect held. A relaxation stops, often at its first step in the second functional, once it is predicted to gain under 4 meV more in the first or 8 meV in the second, and that gain is counted. One that runs out of steps may have up to 50 meV left. The size correction (after Kumagai and Oba) uses a static permittivity of 16.6.", "Where Ce has a partly filled d or f shell, its levels are less sure, since its structures and spins come from semilocal functionals, and a hybrid too can misplace such a shell. Spin–orbit coupling is left out, though it is strong in the f shell of Ce.", "Only the nearest neighbours are listed, so longer bonds may be left out.", "The remaining notes are on the crystal's structure and ground state.", "Without spin–orbit coupling, a narrow gap in r²SCAN+rVV10 of a compound of Sb, Te, Hg or Tl can be too wide as well as too narrow."], "caution": "Some of these results are doubtful; see the notes after them.", "values": {"host_band_gap_eV": 1.37, "stable_charges": [1, 0], "further_charges_may_be_stable": true, "transition_levels": [{"charges": "+1/0", "above_valence_band_eV": null, "below_conduction_band_eV": null}]}, "structure": {"cell": {"a": 5.83}, "sites": [["Mg", "1a", 0, 0, 0], ["Hg", "3c", 0, 0.5, 0.5], ["S", "4e", 0.2422, 0.2422, 0.2422]], "relaxed_in": "r²SCAN+rVV10", "starting_structure": "a calculated one from the Alexandria database"}, "ground_state": {"method": "r²SCAN+rVV10", "program": "our DFT code", "energy_above_hull_meV_per_atom": 54, "magnetic_order": "none"}, "notes_on_the_results": {"notes": ["VASP then ran HSE06 on three of the defect's structures and on the perfect cell, with the atoms held. Those are the states that were stable in r²SCAN or might become so, with any other spin that lay lowest in PBEsol but that neither of the two could hold, and the hybrid hasn't tested any other charge. The valence-band top is the perfect cell's highest level, moved by r²SCAN's step from its k-point to the true top, and the gap of 1.4 eV is HSE06's by our DFT code. These values leave out spin–orbit coupling, which narrows the ground state's gap by 0.03 eV.", "As the Fermi level rises through the gap, the defect's charge goes from +1 to 0. (+1/0) isn't settled: at a charge of 0, a further electron may well be held like the one before it, but this method can't show by how much. It isn't known whether the defect can turn negative.", "Counting from the valence-band top, the study from r²SCAN+rVV10's energies, in the same gap, has (+2/+1) at 0.27 eV; (+1/0) not settled.", "At a charge of +1, with one unpaired electron and 98% of the atoms' spin on one Ce, it has 4 S at 2.73 Å, where Hg had 4 S at 2.55 Å.", "These further numbers aren't settled. By HSE06's own states, at +2, +1 and 0, (+1/0) lies 1.20 eV inside the conduction band. The energy of so spread an electron depends on the cell. At its one k-point, the perfect crystal's lowest empty level lies 1.48 eV above the conduction-band bottom, and the electron gains up to 0.11 eV by exchange with itself."]}, "run_times": {"this_property": ["Our DFT code, r²SCAN single point, 2 runs (8 atoms): 7 s (54 k-points) and 13 s (256 k-points) on 4 vCPUs (Intel Xeon).", "Our DFT code, r²SCAN single point with band energies, 2 runs (8 atoms, 108 k-points): 5 s (bands at 3 k-points) and 9 s (bands at 51 k-points) on 4 vCPUs.", "Our DFT code, HSE06 single point (8 atoms, 5×5×5 k-mesh): 22 s on 16 vCPUs (AMD EPYC).", "Our DFT code, r²SCAN single point with band energies (8 atoms, 5×5×5 k-mesh, bands at 4 k-points): 6 s on 4 vCPUs (AMD EPYC).", "Our DFT code, r²SCAN DFPT Γ-point phonons, permittivity and Born charges with their ground state (8 atoms, 108 k-points, 9×9×9 k-mesh for the density and further k-points of its own for the field's response): 50 s on 16 vCPUs (AMD EPYC).", "pydefect, finite-size charge corrections, 9 runs: 2 to 3 s each on 4 vCPUs, summing to 20 s.", "Its runs, timed or not, include those on the perfect crystal, and the semilocal search for the defect's structures."]}}